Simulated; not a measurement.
{"formula": "Ti5MoPt4", "space_group": "P4/mmm", "property": "orbital make-up of the electronic states", "method": {"name": "r²SCAN, with Löwdin's projections of the states", "program": "our DFT code", "known_error": "In our tests on 61 crystals, our DFT code and VASP agreed within 0.05 eV on a centre and 1 point on a share nine times in ten, but another choice of orbitals often changes a share by 10 to 60% of itself, and typically moves a centre by 0.1 eV, or by 0.3 for an early metal's d and 0.7 for a metal's p."}, "notes": ["Our DFT code projects the states on free atoms' orbitals, made orthogonal by Löwdin's method, and our own script averages over energy, so counts and shares are approximate.", "A shell's centre is the mean energy of the middle 80% of its filled states, over all its element's atoms, and its marks are the means around their 10% and 90% points. Its count includes its share of the bonds, so a formally empty shell has one too.", "Energies are from the Fermi level, and states are counted down to −12 eV, or −17 for Ti 3d and Mo 4d. A shell may have gaps between its marks, so its centre is a mean and needn't be a level. Weight in a distant band can pull a mark far out, and the centre too.", "Densities of states are of both spins, and are converged to about 5%, except beside narrow peaks and in dips. Those at the Fermi level are averaged over about 0.1 eV, so beside a steep edge they take in its tail.", "The rest of the states lies in shells that aren't named, such as most elements' outer s, or in no orbital, as between the atoms. Most metals' empty p shells aren't projected on, so their neighbours' counts and shares take in part of that weight.", "These states are calculated without spin–orbit coupling, which would split Pt 5d."], "caution": "The crystal's structure or ground state is in some doubt; see the notes after the results.", "values": {"filled_shells": {"Ti 3d": {"electrons_per_atom": 2.8, "centre_eV": -2.34, "lower_mark_eV": -5.4, "upper_mark_eV": -0.3}, "Mo 4d": {"electrons_per_atom": 5.5, "centre_eV": -1.77, "lower_mark_eV": -3.6, "upper_mark_eV": -0.6}, "Pt 5d": {"electrons_per_atom": 8.9, "centre_eV": -4.29, "lower_mark_eV": -5.7, "upper_mark_eV": -2.3}}, "states_at_the_fermi_level_per_eV_per_atom": 0.99, "mean_states_per_eV_per_atom_in_ranges_from_the_fermi_level": {"−1.5 to 0 eV": 0.8, "−0.3 to 0 eV": 0.74, "0 to 0.3 eV": 1.08, "0 to 1.5 eV": 1.23}, "shares_at_the_fermi_level_percent": {"Ti 3d": 66, "Pt 5d": 13, "Mo 4d": 7, "the rest": 14}, "states_at_the_fermi_level_per_eV_per_atom_of_its_element": {"Ti 3d": 1.31, "Mo 4d": 0.68, "Pt 5d": 0.32}}, "structure": {"cell": {"a": 3.28, "c": 14.593}, "sites": [["Ti", "1a", 0, 0, 0], ["Ti", "2g", 0, 0, 0.1977], ["Ti", "2g", 0, 0, 0.4013], ["Mo", "1d", 0.5, 0.5, 0.5], ["Pt", "2h", 0.5, 0.5, 0.0973], ["Pt", "2h", 0.5, 0.5, 0.2929]], "relaxed_in": "r²SCAN", "starting_structure": "a calculated one from the Alexandria database"}, "ground_state": {"method": "r²SCAN", "program": "our DFT code", "energy_above_hull_meV_per_atom": 97, "magnetic_order": "antiferromagnetic"}, "notes_on_the_results": {"notes": ["Within 1.5 eV of the Fermi level the density of states, per eV and atom and averaged over about 0.1 eV, is highest (1.47) at +0.50 eV. Within 1.5 eV of the Fermi level it is lowest (0.64) at −0.30 eV.", "The remaining notes are on the crystal's structure and ground state.", "DFT often gives a metal weak moments that the real one lacks, so this one's may not be real.", "In its magnetic order, a distortion strains the crystal by up to 0.2%, which is averaged out in the structure that is given."]}, "run_times": {"this_property": ["Our DFT code, r²SCAN single point with density of states (20 atoms, 198 k-points, 1,000-point k-mesh for the density of states, spin-polarised): 94 s on 16 vCPUs (AMD EPYC)."]}}